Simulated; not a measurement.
{"film": "hydrogenated amorphous silicon carbide (SiC:H) with 42% H", "guest": "Cu", "method": "Plane-wave PAW DFT in our DFT code, at Γ, in fixed periodic cells with one added atom of the guest. Many starts were proposed by a learned potential, and r²SCAN found every structure here, with a cutoff of 330 eV, coarse grids and a held total spin. Energies are single points at those structures, with a free spin and the program's search for lower electronic states, in r²SCAN, r²SCAN+rVV10 and PBEsol at 570 eV, and in HSE06 and DD-PBE0 at 510 eV. (The cutoffs are smooth, and the program's warnings quote their upper ends, 10% higher.) Another method may prefer another site, spin or path than r²SCAN's. DD-PBE0 is PBE0 with 1/ε∞ of exact exchange, here 0.24. A full shell with a wide gap was tested for a magnetic state only in r²SCAN. There is no spin–orbit coupling, and no thermal or zero-point term. A cell's highest filled and lowest empty Kohn–Sham levels are given where they lie at the guest, shifted for its images, which can put them outside the gap.", "cells": "The film is modelled by 5 periodic cells, with no surface, which were chosen from 12 for a low energy and a wide gap. Each was built from chosen groups, with no dangling bond, by Wooten, Winer and Weaire's bond switching on our own rough springs, at a chosen 1.95 g/cm³, so its chemistry is assumed, and a deposited film has more defects. The learned potential PET-MAD-S 1.6 then relaxed each, with or without a brief anneal, and kept whichever of 70 or more local disturbances lowered it, and r²SCAN+rVV10 relaxed it to zero stress. This record uses 3 of them.", "check_against_measurements": "We found no measured energy of solution or charge level to check these against. Ten ions' bonds in silica, two silicate glasses and As₂Se₃ were a mean of 3.7% from those in X-ray absorption, and mostly too long, which missed our mark of 3%. The measured ions have compensating charges nearby, which these lack, and six are in a glass of another composition.", "known_errors": "Cells scatter by a median 0.14 eV, and in 10 trials another seed's first search moved the stablest energy by a mean of 0.15 eV (each about 6% of a typical one), and at worst by 0.65 eV. In cells four times as large, 9 energies at charge +1 moved by a mean of 0.02 eV (about 1%), 16 at +2 by 0.10 eV (2%), and 10 at higher charges by 0.25 eV (5%), and at worst by 0.53 eV. About a tenth of charged sites have a potential that is centred away from the guest, and can be further off. VASP's r²SCAN, at the same structures, differed from 21 energies of solution by a mean of 0.04 eV (1.5%). A search twice as hard found a site over 0.1 eV lower for 16 of 81 charges, and ended that much higher for 3. Real films have rarer and deeper sites, and other defects, than a few small cells do, and their density may differ.", "film_alone": {"atoms_in_a_cell": {"Si": 40, "C": 44, "H": 60}, "density_g_per_cm3": 1.98, "r²SCAN_permittivity_at_Γ_as_a_median_of_three_cells": {"static": 5.76, "optical": 4.25}, "gap_at_Γ_eV": {"r²SCAN": 3.09, "r²SCAN+rVV10": 3.06, "PBEsol": 2.67, "HSE06": 3.7, "DD-PBE0": 4.37}}, "definitions": "An energy of solution is that of moving one atom from its own crystal (fcc Cu, relaxed in each semilocal method on a dense mesh), or from the vacuum, to the lowest site found in a cell. Any electrons go to or from the middle of that method's gap. A real contact sets another Fermi level, and each eV higher adds the charge × 1 eV, so a negative energy needn't mean that the metal dissolves. A charge is the whole cell's, and needn't be the guest's oxidation state. Its images are corrected by Kumagai and Oba's scheme. Charges from −1 to +2 were tried. A learned potential relaxed over 100 starts in a cell, in its voids and its bonds, and at each charge r²SCAN relaxed the lowest few and some others. In cell 1 r²SCAN also started from low sites found there for Au. The guest replaces no atom, so a slow reaction with the film could end lower. A charge has values only if r²SCAN leaves no loose electron, hole or spin in the film in at least half of the cells, though the film's own bonds may take up or give a pair of electrons. A level under 0 or over the gap lies in a band. Two of the film's atoms count as bonded up to 0.33 Å over their covalent radii's sum, unless both are Si, Ge, B or P and they share two or more N, O or C neighbours. A bond is listed as broken or made only if their distance also changes by over 0.5 Å, and a metal's contacts with metals, Si or Ge aren't listed.", "stablest_charge_at_mid-gap": {"r²SCAN": "−1", "r²SCAN+rVV10": "−1", "PBEsol": "−1", "HSE06": "−1", "DD-PBE0": "−1"}, "its_mean_energy_of_solution_eV": {"from_its_crystal": {"r²SCAN": 1.68, "r²SCAN+rVV10": 1.67, "PBEsol": 1.71}, "from_the_free_atom": {"r²SCAN": -2.22, "r²SCAN+rVV10": -2.46, "PBEsol": -2.36, "HSE06": -1.19, "DD-PBE0": -1.22}}, "references'_moments_μB": {"the_free_atom": 1.0}, "mean_charge_levels_over_the_valence_edge_eV": {"r²SCAN": {"+1/0": 0.97, "0/−1": 1.45}, "r²SCAN+rVV10": {"+1/0": 0.96, "0/−1": 1.46}, "PBEsol": {"+1/0": 1.01, "0/−1": 1.28}, "HSE06": {"+1/0": 1.57, "0/−1": 1.81}, "DD-PBE0": {"+1/0": 1.9, "0/−1": 2.14}}, "methods_agree_on": {"the_stablest_charge": true, "the_sign_from_its_crystal": true, "the_sign_from_the_free_atom": true}, "by_charge": {"−1": {"mean_from_its_crystal_eV": {"r²SCAN": 1.68, "r²SCAN+rVV10": 1.67, "PBEsol": 1.71}, "mean_from_the_free_atom_eV": {"r²SCAN": -2.22, "r²SCAN+rVV10": -2.46, "PBEsol": -2.36, "HSE06": -1.19, "DD-PBE0": -1.22}, "r²SCAN_lowest_sites": {"cell 1": {"from_its_crystal_eV": 2.09, "charge_correction_in_that_eV": 0.31, "film's_bonds_changed": {"broken": {"Si–C": 1, "Si–H": 1}}, "neighbours_Å": "H 1.46, C 1.94, Si 2.19, H 2.21, Si 2.22", "cell's_moment_μB": 0, "highest_filled_level": {"over_the_film's_valence_edge_eV": 1.39, "share_on_the_guest": 0.15}, "atoms_within_3.6_Å_of_the_guest_xyz": "H -0.03 0.12 -1.46; C -0.08 -0.06 1.93; Si -1.43 1.65 0.20; H 1.85 1.17 -0.30; Si 0.81 -2.06 -0.19; H 0.93 0.18 2.25; H -0.70 0.68 2.43; H -2.83 -0.30 0.53; H -2.52 -1.32 -1.00; H -1.57 0.43 -2.58; H 1.74 2.42 0.94; C 2.39 2.01 0.17; C -0.41 -2.92 1.11; Si -0.61 -1.67 2.60; C -3.14 0.69 0.20; H -0.29 2.97 -1.42; H 1.07 1.94 -2.67; C -1.24 3.15 -0.91; C 2.67 -2.37 0.19"}, "cell 2": {"from_its_crystal_eV": 1.05, "charge_correction_in_that_eV": 0.3, "film's_bonds_changed": {"broken": {"Si–C": 3}, "made": {"Si–Si": 1, "Si–C": 1}}, "neighbours_Å": "H 1.73, H 1.75, C 1.97, C 2.14", "cell's_moment_μB": 0, "highest_filled_level": {"over_the_film's_valence_edge_eV": 1.63, "share_on_the_guest": 0.24}, "atoms_within_3.6_Å_of_the_guest_xyz": "H -1.46 -0.90 -0.22; H -0.67 0.33 1.58; C 1.01 1.59 -0.57; C 1.38 -1.41 0.82; Si 0.21 -0.85 2.14; Si -0.98 -2.03 -1.19; Si 2.00 0.73 -1.91; Si 1.11 -2.71 -0.48; H -0.44 2.40 1.80; Si 1.89 2.15 1.02; H -2.58 1.57 0.40; H -1.95 -1.63 1.76; Si 3.02 -0.65 0.66; Si -0.06 2.79 -1.49; C -1.02 -1.04 -2.83; C -1.23 -2.00 2.47; C 0.52 2.60 2.28; H -3.11 0.23 -1.63; Si 0.72 -0.47 -3.41; C 3.39 -0.23 -1.15"}, "cell 3": {"from_its_crystal_eV": 1.9, "charge_correction_in_that_eV": 0.3, "film's_bonds_changed": {"broken": {"Si–C": 3}, "made": {"Si–Si": 1}}, "neighbours_Å": "C 1.90, C 1.95, Si 2.32", "cell's_moment_μB": 0, "lowest_empty_level": {"over_the_film's_valence_edge_eV": 2.54, "share_on_the_guest": 0.21}, "atoms_within_3.6_Å_of_the_guest_xyz": "C 0.64 1.33 1.18; C -0.93 -1.70 -0.18; Si 2.14 0.14 -0.87; Si 1.45 -0.16 2.17; H -1.56 0.99 -1.89; Si -0.87 1.18 2.27; Si -1.67 -1.38 -1.81; C -2.36 0.29 1.59; C -2.40 0.35 -1.58; Si 0.37 -2.87 0.23; Si -2.16 -1.55 1.17; C 1.57 -2.05 1.55; H -0.17 2.60 -1.54; Si -2.96 1.22 0.03; C 1.75 1.00 -2.52; C -0.32 -1.38 -3.08; H 0.45 -2.06 -2.70; C 2.98 -1.41 -1.02; Si 1.07 3.14 0.98; C 0.10 0.06 3.51; Si 1.25 2.68 -1.97; H -1.45 3.24 -0.25; H 1.20 -3.25 -0.93"}}}, "0": {"mean_from_its_crystal_eV": {"r²SCAN": 1.78, "r²SCAN+rVV10": 1.74, "PBEsol": 1.77}, "mean_from_the_free_atom_eV": {"r²SCAN": -2.12, "r²SCAN+rVV10": -2.39, "PBEsol": -2.31, "HSE06": -1.15, "DD-PBE0": -1.18}, "r²SCAN_lowest_sites": {"cell 1": {"from_its_crystal_eV": 2.08, "film's_bonds_changed": {"broken": {"Si–H": 1}}, "neighbours_Å": "H 1.53, H 1.83, Si 2.28, Si 2.45", "cell's_moment_μB": 1.0, "guest's_Hirshfeld_moment_μB": 0.24, "highest_filled_level": {"over_the_film's_valence_edge_eV": 1.05, "share_on_the_guest": 0.2}, "lowest_empty_level": {"over_the_film's_valence_edge_eV": 1.64, "share_on_the_guest": 0.21}, "atoms_within_3.6_Å_of_the_guest_xyz": "H 0.05 -0.17 1.52; H 1.05 -1.32 -0.73; H -0.56 -2.15 0.28; Si 0.19 2.27 -0.15; Si 0.52 -0.85 -2.09; Si -1.19 1.08 -1.84; H 2.37 -0.25 0.64; H -2.23 1.02 0.41; C -2.51 0.67 -0.59; C 3.19 0.46 0.71; H -1.57 2.44 1.61; C -0.84 -3.21 0.35; C -0.62 2.97 1.50; C 1.87 2.72 -0.96; C -0.63 2.89 -1.81; H -0.01 2.58 2.32; Si -3.29 -1.03 -0.43; H 2.99 1.09 1.59"}, "cell 2": {"from_its_crystal_eV": 1.22, "film's_bonds_changed": {"broken": {"Si–C": 3}, "made": {"Si–Si": 1, "Si–C": 1}}, "neighbours_Å": "H 1.74, H 1.80, C 1.94, C 2.11", "cell's_moment_μB": 1.0, "guest's_Hirshfeld_moment_μB": 0.22, "lowest_empty_level": {"over_the_film's_valence_edge_eV": 1.21, "share_on_the_guest": 0.2}, "atoms_within_3.6_Å_of_the_guest_xyz": "H -1.41 -1.01 -0.15; H -0.65 0.27 1.66; C 1.11 1.50 -0.53; C 1.39 -1.38 0.80; Si 0.23 -0.88 2.21; Si -0.95 -2.12 -1.16; Si 2.09 0.64 -1.89; H -2.54 1.48 0.47; H -0.38 2.31 1.86; Si 1.16 -2.76 -0.46; Si -0.04 2.72 -1.41; Si 1.97 2.11 1.09; H -1.90 -1.72 1.81; C -0.96 -1.10 -2.77; Si 3.08 -0.68 0.70; H -3.04 0.16 -1.57; C -1.17 -2.07 2.53; C 0.58 2.53 2.34; Si 0.78 -0.55 -3.36; Si -2.17 0.44 -2.74"}, "cell 3": {"from_its_crystal_eV": 2.03, "film's_bonds_changed": {"broken": {"Si–C": 2}}, "neighbours_Å": "C 1.94, C 1.96, Si 2.17, C 2.56", "cell's_moment_μB": 1.0, "guest's_Hirshfeld_moment_μB": 0.18, "highest_filled_level": {"over_the_film's_valence_edge_eV": 0.83, "share_on_the_guest": 0.16}, "lowest_empty_level": {"over_the_film's_valence_edge_eV": 1.65, "share_on_the_guest": 0.22}, "atoms_within_3.6_Å_of_the_guest_xyz": "C 0.95 1.28 1.09; C -0.79 -1.77 -0.28; Si 1.78 -0.04 -1.24; Si -0.57 1.19 2.19; C -2.06 0.28 1.48; H -1.33 0.97 -2.03; Si 1.72 -0.16 2.13; Si -1.94 -1.61 1.13; C -2.17 0.34 -1.68; Si -1.48 -1.40 -1.92; Si 0.62 -2.82 0.11; Si -2.68 1.22 -0.07; C 1.77 -2.01 1.46; H 0.13 2.65 -1.57; C 3.40 -0.16 -0.43; C 0.37 0.06 3.44; H -1.17 3.24 -0.33; C 1.95 1.03 -2.72; Si 1.41 3.09 0.90; C -0.14 -1.35 -3.24; H 1.50 -3.00 -1.09"}}}, "+1": {"mean_from_its_crystal_eV": {"r²SCAN": 2.35, "r²SCAN+rVV10": 2.31, "PBEsol": 2.09}, "mean_from_the_free_atom_eV": {"r²SCAN": -1.54, "r²SCAN+rVV10": -1.82, "PBEsol": -1.99, "HSE06": -0.87, "DD-PBE0": -0.89}, "r²SCAN_lowest_sites": {"cell 1": {"from_its_crystal_eV": 2.4, "charge_correction_in_that_eV": 0.25, "film's_bonds_changed": "none", "neighbours_Å": "H 1.56, H 1.83, C 1.98, Si 2.29, Si 2.33, Si 2.50", "cell's_moment_μB": 0, "atoms_within_3.6_Å_of_the_guest_xyz": "H -0.59 -0.68 -1.28; H 0.96 0.50 -1.48; C 1.26 -0.69 1.36; Si -0.54 2.21 -0.20; C 0.57 1.53 -1.61; Si -2.03 0.46 1.04; Si -1.34 -1.92 -0.77; Si 0.77 1.19 2.07; C -1.00 0.72 2.62; Si 0.69 -2.57 1.25; C -2.59 -1.36 0.57; Si 2.93 -0.56 0.47; C 0.10 -3.04 -0.44; C 0.55 2.82 1.14; H 1.11 -0.53 -3.06; Si -0.76 1.47 -2.97; H -0.97 -0.16 3.27; Si 1.54 -2.67 -1.76; C 3.36 1.13 -0.36; Si 2.25 2.43 -1.33"}, "cell 2": {"from_its_crystal_eV": 2.19, "charge_correction_in_that_eV": 0.22, "film's_bonds_changed": {"broken": {"Si–C": 3}, "made": {"Si–Si": 1, "Si–C": 1}}, "neighbours_Å": "H 1.78, H 1.84, C 1.97, C 2.12", "cell's_moment_μB": 0, "highest_filled_level": {"over_the_film's_valence_edge_eV": -0.58, "share_on_the_guest": 0.18}, "atoms_within_3.6_Å_of_the_guest_xyz": "H -0.71 0.11 1.63; H -1.41 -1.17 -0.14; C 1.15 1.45 -0.68; C 1.31 -1.49 0.74; Si 0.18 -1.05 2.18; Si -1.01 -2.30 -1.12; Si -0.30 2.45 -1.27; H -0.41 2.12 1.89; Si 2.10 0.40 -1.94; H -2.60 1.24 0.58; Si 1.97 1.95 1.10; Si 1.10 -2.92 -0.46; C -1.00 -1.31 -2.75; Si 3.03 -0.87 0.69; H -1.95 -1.90 1.83; C 0.55 2.34 2.34; H -3.12 -0.08 -1.56; Si 0.74 -0.78 -3.36; Si -2.24 0.19 -2.72; C -1.21 -2.25 2.53"}, "cell 3": {"from_its_crystal_eV": 2.47, "charge_correction_in_that_eV": 0.25, "film's_bonds_changed": "none", "neighbours_Å": "H 1.57, H 1.86, C 2.09, Si 2.49", "cell's_moment_μB": 0, "atoms_within_3.6_Å_of_the_guest_xyz": "H -0.40 1.20 -0.94; H -1.70 -0.67 -0.34; C 1.51 -0.85 1.19; Si 1.66 -1.80 -0.42; Si 0.89 2.07 -1.31; Si -1.42 -2.20 -0.33; C 0.13 -2.31 -1.38; Si 2.36 0.88 1.33; H -0.13 -1.76 -2.28; C 2.48 1.59 -0.44; Si 0.43 -1.98 2.29; C -1.11 -2.58 1.45; H -0.61 -0.21 3.20; H 0.56 1.91 2.77; H -2.72 0.18 2.18; H -1.98 -2.19 1.97"}}}}, "charges_with_no_value": {"+2": "In r²SCAN a hole lies in the film, or in a new bond between its anions, in most or all of the cells."}, "doubts": ["Some of these results are doubtful; see the notes after them."], "notes_on_the_results": {"doubts": ["No lower charge than the stablest was tried."]}, "run_times": ["the guest's starting places, by geometry alone, 3 runs: 14 s each on 4 vCPUs (AMD EPYC).", "relaxations with a learned potential, and not DFT, 24 runs (145 atoms): 6 to 26 s each on one shared H100.", "relaxations at each charge, in r²SCAN at the searches' cutoff, in our DFT code, 3 runs (145 atoms): 63 to 73 s each on one H200.", "relaxations at each charge, in r²SCAN at the searches' cutoff, in our DFT code, 3 runs (145 atoms): 61 to 171 s each on 4 vCPUs (AMD EPYC 9755).", "single points in r²SCAN, then r²SCAN+rVV10, then PBEsol, with the search for lower states, in our DFT code, 12 runs (144 to 145 atoms): 31 to 316 s each on 8 vCPUs (AMD EPYC, Intel Xeon).", "single points in HSE06, then DD-PBE0, with the search for lower states, in our DFT code, 12 runs (144 to 145 atoms): 13 to 50 s each on one H200.", "relaxations of the film with the guest taken out, in r²SCAN at the searches' cutoff, in our DFT code, 3 runs (144 atoms): 201 to 224 s each on 4 vCPUs (AMD EPYC).", "single points in r²SCAN, with the search for lower states, in our DFT code (144 atoms): 251 s on 8 vCPUs (Intel Xeon).", "the free atom in r²SCAN, in our DFT code (1 atoms): 21 s on 8 vCPUs (AMD EPYC).", "the free atom in r²SCAN+rVV10, in our DFT code (1 atoms): 31 s on 8 vCPUs (AMD EPYC).", "the free atom in PBEsol, in our DFT code (1 atoms): 10 s on 8 vCPUs (AMD EPYC).", "the free atom in HSE06, in our DFT code (1 atoms): 35 s on 8 vCPUs (AMD EPYC).", "the free atom in DD-PBE0, in our DFT code (1 atoms): 29 s on 8 vCPUs (AMD EPYC).", "the guest's own crystal, relaxed in r²SCAN, in our DFT code (1 atoms): 8 s on 8 vCPUs (AMD EPYC).", "the guest's own crystal, relaxed in r²SCAN+rVV10, in our DFT code (1 atoms): 10 s on 8 vCPUs (AMD EPYC).", "the guest's own crystal, relaxed in PBEsol, in our DFT code (1 atoms): 7 s on 8 vCPUs (AMD EPYC)."]}